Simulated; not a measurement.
{"formula": "LaRu2Sn2", "space_group": "I4/mmm", "property": "optical response and colour of a metal", "method": {"name": "r²SCAN", "program": "dft", "known_error": "In our tests on 21 metals, its reflectance near 633 nm missed the measured one by 4 percentage points in the median, but by 19 to 28 in copper, TiN and AuAl₂, and in an earlier test by 38 in VN."}, "notes": ["The spectrum is that of independent particles, without local fields or spin–orbit coupling. The free electrons' damping isn't calculated, but taken as 0.1 eV. The transitions between bands are smeared by 0.1 eV, and their lifetimes, which would smooth peaks and dips, are left out.", "A reflectance is a flat surface's at normal incidence, and the colour is that of its mirror reflection in daylight. They and ε are means over polarisations. The film is free-standing and has that mean ε, and the sunlight is AM1.5G. The sphere is far smaller than the wavelength, and a value for a range is a mean over photon energy.", "r²SCAN misplaces the f levels of La, so the transitions from or to them are unreliable.", "The lowest plasmon is taken as the first energy at which ε₁ rises through zero with an ε₂ under 2, or under 5 if that zero is sharp. The strongest peak of energy loss can lie far higher. Over 8 eV ε₁ often grazes zero, so the plasmon can be many eV wide, and another zero could have counted. Its energy hasn't been tested against measurement."], "structure": {"cell": {"a": 4.568, "c": 10.695}, "sites": [["La", "2a", 0, 0, 0], ["Ru", "4d", 0, 0.5, 0.25], ["Sn", "4e", 0, 0, 0.3638]], "relaxed_in": "r²SCAN", "starting_structure": "a calculated one from the Alexandria database"}, "values": {"unscreened_plasma_energy_of_free_electrons_eV": 3.57, "least_unscreened_plasma_energy_over_polarisations_eV": 2.91, "polarisation_of_plasmon_and_onset": "along c", "lowest_plasmon_eV": 12.84, "interband_onset_eV": null, "reflectance_percent": {"450 nm": 44, "550 nm": 44, "633 nm": 45, "650 nm": 46}, "permittivity_at_633_nm": {"ε1": 2.3, "ε2": 15}, "interband_ε2": {"0.5 eV": 31, "0.75 eV": 24, "1 eV": 16, "1.25 eV": 15, "1.5 eV": 20, "2 eV": 15, "3 eV": 9.2, "5 eV": 6.7}, "colour_CIELAB": {"L*": 72, "a*": 0, "b*": 1, "C*": 1}, "sunlight_absorbed_by_an_opaque_piece_percent": 51, "daylight_through_a_10_nm_film_percent": 31, "width_of_hyperbolic_range_eV": 0.0, "absorption_of_a_small_sphere_in_water_um2_per_um3": {"400 to 700 nm": 17, "700 to 1350 nm": 6.6}, "mean_interband_ε2_from_800_to_2500_nm": 20}, "ground_state": {"method": "r²SCAN", "program": "dft", "energy_above_hull_meV_per_atom": 65, "magnetic_order": "none"}, "notes_on_the_results": {"notes": ["The free electrons' plasma energy is 3.57 eV (2.9 across c and 4.6 along c). The plasmon is given for light polarised along c, where the crystal conducts best. That polarisation's ε₁ first rises through zero at 1.27 eV, but with an ε₂ of 13 that is too damped to count as a plasmon. The lowest zero that is sharp, or has little loss, is the plasmon at 12.84 eV.", "Up to 8 eV, the mean ε₂ of the transitions between bands has local peaks of 32 at 0.6 eV, 22 at 1.6 eV, 13 at 3.5 eV and 9.9 at 6.4 eV. For light polarised along c, the ε₂ of the transitions between bands is already over 1 at 0.3 eV, the lowest energy that is looked at, so no onset is given. A clear window, in which it stays under 1 just above the plasmon, is looked for only where the plasmon lies under 5 eV.", "At 633 nm, by axis, ε is 2.1 + 19i across c and 2.8 + 7.7i along c. Depending on the polarisation, it reflects 51% across c and 33% along c, a contrast of 18 points.", "Between 0.5 and 5 eV, a small sphere of it in water absorbs with its most prominent peak at 3.04 eV, where its cross-section for each volume is 25 μm² per μm³ and ε is 0.58 + 8.6i for the polarisation that absorbs most. By 5 eV that cross-section has risen further, to 61. The sphere's plasmon needs ε₁ near −3.5 and a small ε₂.", "From 4.20 eV to 5.16 eV, ε₁ is negative for one polarisation and positive for another, and that is the widest of several such stretches. But to count as hyperbolic it has to be larger in size than ε₂ in both, and no such range is 0.05 eV wide. Within that stretch it comes nearest at 4.56 eV, where ε is 2.2 + 8.4i across c and −2.4 + 9.2i along c."]}, "run_times": {"this_property": ["r²SCAN single point with independent-particle optics (5 atoms, 512 k-points, 92 bands, k·p interpolation between the k-points): 82 s on 4 vCPUs (Intel Xeon)."]}}